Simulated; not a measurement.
{"formula": "Nb2AlC", "space_group": "P6_3/mmc", "property": "sound speeds, the Debye temperature, and rough estimates of the thermal conductivity", "method": {"name": "Christoffel's equation for sound, starting from the crystal as relaxed in r²SCAN", "program": "dft", "run_in": "r²SCAN", "by_quantity": ["Debye temperature, longitudinal speed of sound, transverse speed of sound: r²SCAN, from the elastic constants"], "in_general": "The elastic constants, from strained cells in the ground state's own method, give the speeds and the Debye temperature. Cahill's model gives the conductivity of a glass, and Slack's formula a rough one for the crystal, with no scattering calculated and the anharmonicity guessed from Poisson's ratio. In our test on 51 measured crystals, with r²SCAN's elastic constants, Slack's was typically off by a factor of 2.6, either way. The ground state's own program gives the stresses. Our own scripts fit the elastic constants to them, and apply the published formulas."}, "values": {"longitudinal_sound_speed_of_a_polycrystal_in_km/s": 7.34, "shear_sound_speed_of_a_polycrystal_in_km/s": 4.32, "Debye_mean_of_the_sound_speeds_in_km/s": 4.78, "highest_sound_speed_in_any_direction_in_km/s": 7.58, "lowest_sound_speed_in_any_direction_in_km/s": 3.91, "acoustic_impedance_of_a_polycrystal_in_MRayl": 47.1, "Debye_temperature_from_the_elastic_constants_in_K": 582, "least_lattice_thermal_conductivity_at_300_K_by_Cahill's_model_in_W/(m_K)": 1.2, "lattice_thermal_conductivity_at_300_K_by_Slack's_formula_in_W/(m_K)": null}, "structure": {"cell": {"a": 3.104, "c": 13.954}, "sites": [["Nb", "4f", "1/3", "2/3", 0.5894], ["Al", "2c", "1/3", "2/3", 0.25], ["C", "2a", 0, 0, 0]], "relaxed_in": "r²SCAN", "starting_structure": "a calculated one from the Materials Project"}, "notes_on_the_results": {"notes": ["Sound, from the elastic constants by the DFT code's r²SCAN: in a polycrystal 7.34 km/s lengthwise and 4.32 in shear, from a bulk modulus of 186 GPa, a shear modulus of 120 GPa and a density of 6.41 g/cm³. Its acoustic impedance is 47.1 MRayl.", "The three waves' speeds in km/s are 7.14, 4.78 and 4.15 along a; 6.96, 4.78 and 4.78 along c. Over all directions they range from 3.91 to 7.58.", "Debye temperature: 582 K, from a mean speed of 4.78 km/s, which is over the single crystal's directions and weights the slowest waves most.", "Cahill's model gives 1.20 W/(m K) at 300 K for the conductivity that its lattice would have as a glass, which is roughly the least that it could have.", "In r²SCAN it is a metal, whose electrons carry and scatter heat, so Slack's estimate is left out."]}, "run_times": {"this_calculation": ["r²SCAN relaxation in a fixed cell for the elastic constants, 2 runs (8 atoms, 2,420 k-points): 24 s (3 steps) and 54 s (4 steps) on 4 vCPUs.", "r²SCAN relaxation in a fixed cell for the elastic constants (8 atoms, 2,420 k-points, 5 steps): 24 s on one H100 GPU.", "r²SCAN relaxation in a fixed cell for the elastic constants (8 atoms, 2,420 k-points, 5 steps): 45 s on 16 vCPUs (AMD EPYC).", "Together these used 17 vCPU-minutes and 24 s of an H100."]}}